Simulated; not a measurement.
{"material": "amorphous SiO₂/largely crystalline HfO₂ with an oxide layer of 75% Nb and 25% La", "family": "dipole layers between amorphous silica and largely crystalline hafnia", "design": {"dopant": "Nb", "codopant": "La", "share": 25}, "added_cations_1e14_per_cm2": {"La": 1.81, "Nb": 5.44}, "method": "Learned potentials made this structure. NEP89 quenched the two films, and PET-MAD relaxed them, and then, with every mass set to 25 u, melted the middle of the stack at 5000 K, held it at 3200 K for 4.5 ps, cooled it to 1400 K in 9 ps and then to 100 K, and relaxed it. r²SCAN at 500 eV (PAW, Γ point, dipole correction) then relaxed it for up to 12 steps, towards 0.12 eV/Å. Atoms tagged 0 stayed where the potentials put them, and those tagged 2 moved as one body. The undoped stacks' and crystalline oxides' values were calculated beforehand in the DFT code, with the same PAW files. A threshold shift is the vacuum step of a blank, which is the same stack with a layer of HfO₂, less this stack's.", "check_against_measurements": "This method missed its check: for six elements, differences between mean shifts were 0.32 V off, where 0.25 was allowed and predicting no change gives 0.44. That supports a large change's direction, and not its size. The other quantities are unchecked. No measured shift was compared for Nb.", "limits": "There is no silicon channel, gate metal or fixed charge, and the layer was put at the interface by hand. The potentials have no explicit long-range electrostatics. PET-MAD's energies favour large dipoles more than r²SCAN's do, so it probably exaggerates differences between layers. The slab's free faces can set its gap. The melt's height is fixed by an assumed volume for each oxide, which the added thickness mostly repeats.", "note": "This is one small glass. Its step scatters from glass to glass by 0.6 to 1.2 V, depending on the layer, so only the mean of many is a prediction. A state's shares are as the DFT code divides it among the atoms, and another division would give other shares.", "zero_of_the_shifts": "The blank only adds HfO₂ to HfO₂, which should shift nothing, yet its vacuum step lies 0.26 ± 0.05 V from that of the stack with no layer, for an unknown cause. So the zero of these shifts is unsure by about that much, and those from the blank were mostly more negative than the measured ones. This layer's mean shift is negative from the blank and positive from the stack with no layer, so the calculation doesn't show which way it moves a threshold.", "threshold_shift_of_all_cells_V": {"mean": -0.256, "standard_error": 0.071, "cells": 127, "mean_from_the_stack_with_no_layer": 0.009}, "r2SCAN": {"vacuum_step_hafnia_less_silica_eV": -0.212, "slab_gap_eV": 2.542, "highest_filled_state_shares": {"O": 0.94, "Si": 0.0, "Hf": 0.05, "Nb": 0.0, "La": 0.01}, "lowest_empty_state_shares": {"O": 0.31, "Si": 0.01, "Hf": 0.01, "Nb": 0.66, "La": 0.0}, "threshold_shift_V": -1.617, "largest_force_left_eV_per_angstrom": 0.322, "dopants": {"La": {"effective_coordination_number": 6.31, "oxygen_bond_angstrom": 2.46, "share_of_its_oxygens_on_Si": 0.14, "share_of_its_oxygens_on_Hf": 0.71}, "Nb": {"effective_coordination_number": 4.95, "oxygen_bond_angstrom": 1.94, "share_of_its_oxygens_on_Si": 0.3, "share_of_its_oxygens_on_Hf": 0.48}}, "Si_O_Si_bridges": 43, "oxygens_on_one_Si": 10, "O_O_bonds": 0}, "structure_from_the_learned_potentials": {"cell_angstrom": [10.5, 10.5, 30.0], "elements": "O O Si O O Si O O O O Si Si O Si O O Si Si Si O Si O O O Si Si O O O O Si Si O O O O Si O O O O O Si O Si Si O Si O O O O Si O O O O O O O O Si O Si Si Si O O Si O O O O O Hf O O O O O O Hf Hf Hf Hf O Hf Hf O O O O O O O Hf O Hf O O O O O O Hf O Hf Hf O O Hf O Hf O O O O O Hf Hf Hf O O Hf O O O Hf O O O Hf Hf O O Hf O O O O Hf Hf O O O O O O O O Nb O Nb O O La Nb O O O O O La O Nb O O Nb Nb O", "tags": "10011100110111100111001010010100011010000001010000110001011001111111010121122121211112211111222221211221122211222122111111112222111221221211222211111111111111111111111111", "positions_angstrom": [[2.279, 5.238, 12.241], [4.109, 6.675, 7.621], [1.584, 4.051, 8.144], [2.067, 0.536, 12.406], [0.636, 7.186, 12.808], [2.083, 3.865, 11.41], [2.352, 7.379, 5.867], [8.678, 5.124, 7.761], [2.057, 1.047, 9.946], [8.292, 3.857, 9.751], [1.629, 8.667, 6.588], [2.112, 6.825, 12.149], [4.144, 9.908, 13.65], [2.197, 8.511, 9.739], [8.524, 8.728, 12.249], [1.655, 8.47, 8.214], [7.398, 9.168, 8.677], [7.576, 1.82, 13.273], [1.158, 0.278, 11.113], [5.929, 2.314, 12.968], [3.836, 0.393, 6.446], [2.869, 3.189, 7.676], [6.663, 3.382, 15.776], [0.127, 3.354, 7.98], [4.279, 8.32, 14.023], [7.943, 5.652, 6.397], [7.91, 9.407, 5.577], [1.073, 9.235, 10.645], [6.96, 10.434, 7.757], [2.353, 7.12, 10.549], [5.672, 6.67, 8.04], [6.789, 10.482, 6.136], [5.194, 10.15, 5.896], [3.559, 9.404, 9.87], [7.646, 0.705, 12.114], [5.534, 3.272, 6.802], [2.873, 0.441, 13.803], [0.074, 8.82, 6.1], [6.182, 8.06, 8.736], [6.534, 6.389, 6.709], [7.602, 4.289, 5.524], [2.514, 9.981, 6.194], [3.943, 3.288, 6.446], [3.468, 1.814, 14.412], [9.007, 8.393, 6.303], [8.64, 10.163, 11.43], [3.984, 0.674, 8.051], [2.973, 6.073, 6.615], [8.116, 2.613, 7.427], [3.692, 1.853, 5.692], [8.869, 2.808, 13.196], [1.786, 4.134, 9.815], [9.042, 3.619, 8.275], [3.614, 4.779, 5.792], [7.008, 1.477, 5.492], [3.517, 3.122, 11.718], [8.846, 6.849, 5.75], [10.451, 4.711, 14.199], [10.05, 0.491, 11.332], [8.65, 8.45, 7.901], [5.913, 5.393, 9.008], [3.61, 0.524, 9.617], [0.818, 3.141, 12.173], [10.452, 3.154, 13.607], [5.014, 2.535, 11.538], [6.904, 4.706, 10.123], [3.233, 7.536, 13.057], [5.96, 3.598, 10.796], [7.038, 2.917, 6.261], [7.95, 9.74, 10.044], [1.665, 5.462, 7.366], [4.739, 1.21, 10.595], [0.289, 5.896, 24.502], [3.834, 4.184, 19.002], [2.362, 4.062, 20.354], [7.93, 7.637, 22.493], [5.209, 0.642, 22.688], [9.454, 5.672, 17.031], [7.974, 2.385, 24.448], [3.807, 9.302, 20.875], [0.284, 2.396, 24.507], [7.758, 7.752, 20.375], [2.436, 7.691, 20.319], [7.875, 0.719, 16.747], [7.839, 4.262, 17.064], [0.282, 9.399, 24.509], [6.682, 4.137, 24.075], [10.315, 5.825, 19.083], [0.993, 4.088, 18.611], [3.878, 0.732, 18.906], [7.528, 9.192, 17.09], [8.953, 2.51, 17.119], [7.93, 4.134, 22.49], [7.974, 9.382, 24.454], [5.209, 4.142, 22.685], [1.432, 7.647, 24.079], [10.459, 0.644, 22.691], [5.006, 2.412, 19.046], [2.68, 7.653, 22.493], [6.485, 2.43, 20.57], [6.411, 4.242, 18.601], [7.93, 0.634, 22.495], [5.209, 7.645, 22.687], [9.111, 2.404, 20.786], [7.799, 0.568, 20.341], [10.457, 7.646, 22.693], [4.094, 2.392, 22.974], [6.68, 7.637, 24.078], [6.588, 9.461, 20.183], [1.4, 9.372, 20.129], [1.43, 0.647, 24.083], [7.979, 5.881, 24.448], [9.345, 2.391, 22.977], [3.808, 7.49, 18.634], [5.533, 2.39, 24.502], [2.725, 9.398, 24.453], [1.117, 1.614, 17.58], [9.089, 5.909, 20.815], [5.133, 5.881, 19.241], [5.309, 1.983, 15.36], [7.591, 4.122, 20.485], [7.031, 6.122, 16.415], [3.765, 2.426, 20.832], [2.57, 0.437, 20.405], [2.68, 4.145, 22.489], [2.73, 5.897, 24.443], [2.727, 2.4, 24.451], [9.347, 5.891, 22.976], [8.995, 4.097, 18.997], [5.755, 0.374, 16.304], [3.849, 5.983, 20.828], [9.343, 9.394, 22.98], [6.678, 0.637, 24.08], [1.305, 5.858, 20.557], [5.536, 5.89, 24.499], [4.097, 5.894, 22.971], [8.962, 9.383, 20.918], [10.459, 4.142, 22.691], [1.226, 2.174, 20.214], [1.338, 7.008, 18.334], [1.434, 4.144, 24.077], [4.093, 9.394, 22.978], [5.532, 9.39, 24.506], [2.68, 0.651, 22.496], [6.731, 1.093, 18.502], [1.91, 9.279, 17.221], [8.339, 6.241, 13.603], [3.99, 8.068, 15.595], [1.793, 10.263, 14.778], [0.648, 2.338, 14.794], [10.34, 6.586, 14.455], [6.512, 7.31, 18.66], [7.366, 7.243, 12.564], [4.288, 2.62, 16.955], [3.228, 5.57, 16.684], [5.307, 9.448, 18.191], [8.185, 7.406, 17.015], [6.509, 5.847, 20.708], [9.076, 7.506, 18.784], [9.22, 7.785, 15.4], [9.299, 0.719, 18.873], [7.461, 1.165, 14.723], [2.169, 3.48, 16.45], [5.785, 7.81, 13.461], [0.947, 0.112, 16.428], [9.683, 10.336, 16.226], [7.177, 5.999, 11.129], [2.626, 7.251, 16.94], [10.153, 2.382, 19.005], [1.3, 6.915, 15.49]]}, "structure_after_r2SCAN": {"cell_angstrom": [10.5, 10.5, 30.0], "elements": "O O Si O O Si O O O O Si Si O Si O O Si Si Si O Si O O O Si Si O O O O Si Si O O O O Si O O O O O Si O Si Si O Si O O O O Si O O O O O O O O Si O Si Si Si O O Si O O O O O Hf O O O O O O Hf Hf Hf Hf O Hf Hf O O O O O O O Hf O Hf O O O O O O Hf O Hf Hf O O Hf O Hf O O O O O Hf Hf Hf O O Hf O O O Hf O O O Hf Hf O O Hf O O O O Hf Hf O O O O O O O O Nb O Nb O O La Nb O O O O O La O Nb O O Nb Nb O", "tags": "10011100110111100111001010010100011010000001010000110001011001111111010121122121211112211111222221211221122211222122111111112222111221221211222211111111111111111111111111", "positions_angstrom": [[2.26, 5.154, 12.241], [4.109, 6.675, 7.621], [1.584, 4.051, 8.144], [2.114, 0.511, 12.12], [0.427, 6.916, 12.785], [2.047, 3.821, 11.372], [2.352, 7.379, 5.867], [8.678, 5.124, 7.761], [1.92, 0.976, 9.74], [8.304, 3.863, 9.748], [1.629, 8.667, 6.588], [1.94, 6.722, 12.184], [4.113, 9.821, 13.404], [2.103, 8.453, 9.764], [8.461, 8.617, 12.214], [1.655, 8.47, 8.214], [7.398, 9.168, 8.677], [7.514, 1.826, 13.122], [1.053, 0.247, 10.967], [5.87, 2.291, 12.808], [3.836, 0.393, 6.446], [2.869, 3.189, 7.676], [6.436, 3.49, 15.333], [0.127, 3.354, 7.98], [4.198, 8.269, 13.904], [7.943, 5.652, 6.397], [7.91, 9.407, 5.577], [0.911, 9.196, 10.554], [6.96, 10.434, 7.757], [2.203, 7.073, 10.585], [5.672, 6.67, 8.04], [6.789, 10.482, 6.136], [5.194, 10.15, 5.896], [3.46, 9.356, 9.894], [7.566, 0.622, 12.062], [5.534, 3.272, 6.802], [2.808, 0.314, 13.555], [0.074, 8.82, 6.1], [6.182, 8.06, 8.736], [6.534, 6.389, 6.709], [7.602, 4.289, 5.524], [2.514, 9.981, 6.194], [3.943, 3.288, 6.446], [3.341, 1.713, 14.154], [9.007, 8.393, 6.303], [8.598, 10.078, 11.447], [3.984, 0.674, 8.051], [2.973, 6.073, 6.615], [8.116, 2.613, 7.427], [3.692, 1.853, 5.692], [8.819, 2.787, 13.017], [1.755, 4.143, 9.792], [9.042, 3.619, 8.275], [3.614, 4.779, 5.792], [7.008, 1.477, 5.492], [3.495, 3.107, 11.594], [8.846, 6.849, 5.75], [10.526, 4.486, 14.225], [9.979, 0.462, 11.347], [8.65, 8.45, 7.901], [5.913, 5.393, 9.008], [3.505, 0.463, 9.578], [0.798, 3.042, 12.092], [10.402, 3.004, 13.503], [4.962, 2.488, 11.397], [6.89, 4.674, 10.1], [3.054, 7.464, 13.08], [5.939, 3.503, 10.636], [7.038, 2.917, 6.261], [7.96, 9.719, 10.027], [1.665, 5.462, 7.366], [4.649, 1.142, 10.529], [-0.093, 5.91, 24.119], [3.491, 4.157, 18.58], [2.073, 4.132, 20.007], [7.547, 7.651, 22.11], [4.827, 0.656, 22.305], [9.26, 5.719, 16.434], [7.592, 2.4, 24.065], [3.434, 9.35, 20.505], [-0.098, 2.41, 24.124], [7.39, 7.765, 19.99], [2.074, 7.773, 19.984], [7.712, 0.71, 16.534], [7.552, 4.304, 16.653], [-0.1, 9.413, 24.126], [6.299, 4.151, 23.692], [10.052, 5.863, 18.783], [0.717, 4.169, 18.262], [3.57, 0.781, 18.546], [7.291, 9.216, 16.825], [8.71, 2.568, 16.765], [7.547, 4.149, 22.107], [7.591, 9.396, 24.071], [4.826, 4.156, 22.302], [1.049, 7.661, 23.696], [10.077, 0.658, 22.308], [4.723, 2.429, 18.721], [2.297, 7.667, 22.11], [6.157, 2.49, 20.23], [6.12, 4.266, 18.198], [7.547, 0.648, 22.112], [4.826, 7.659, 22.304], [8.774, 2.446, 20.372], [7.475, 0.574, 19.979], [10.074, 7.661, 22.31], [3.711, 2.407, 22.591], [6.298, 7.652, 23.695], [6.245, 9.482, 19.82], [1.034, 9.434, 19.764], [1.047, 0.661, 23.7], [7.596, 5.895, 24.065], [8.962, 2.405, 22.594], [3.505, 7.604, 18.386], [5.15, 2.404, 24.119], [2.343, 9.412, 24.07], [0.85, 1.674, 17.267], [8.719, 5.927, 20.445], [4.773, 5.902, 18.802], [5.16, 1.976, 15.039], [7.271, 4.179, 20.083], [6.729, 6.143, 16.077], [3.416, 2.463, 20.464], [2.224, 0.485, 20.02], [2.298, 4.159, 22.106], [2.348, 5.911, 24.06], [2.345, 2.414, 24.068], [8.964, 5.905, 22.593], [8.716, 4.189, 18.59], [5.592, 0.373, 15.965], [3.463, 5.917, 20.409], [8.96, 9.408, 22.597], [6.296, 0.651, 23.697], [0.918, 5.89, 20.26], [5.154, 5.905, 24.116], [3.715, 5.908, 22.588], [8.618, 9.381, 20.511], [10.076, 4.156, 22.308], [0.882, 2.22, 19.839], [1.05, 7.111, 18.071], [1.052, 4.158, 23.694], [3.71, 9.408, 22.595], [5.149, 9.404, 24.123], [2.297, 0.665, 22.113], [6.431, 1.124, 18.181], [1.744, 9.435, 16.855], [8.221, 5.872, 13.503], [3.94, 8.175, 15.501], [1.664, 10.08, 14.397], [0.499, 1.998, 14.604], [10.063, 6.382, 14.485], [6.179, 7.338, 18.26], [7.336, 7.114, 12.607], [4.148, 2.652, 16.62], [3.098, 5.753, 16.489], [4.986, 9.501, 17.802], [7.872, 7.451, 16.649], [6.125, 5.866, 20.294], [8.749, 7.438, 18.388], [8.839, 7.792, 14.985], [8.97, 0.746, 18.477], [7.382, 1.222, 14.577], [2.088, 3.613, 16.303], [5.69, 7.671, 13.388], [0.745, 0.261, 15.962], [9.514, 10.298, 15.928], [7.118, 5.959, 11.118], [2.373, 7.435, 16.697], [9.845, 2.425, 18.621], [1.04, 7.014, 15.357]]}, "run_times": ["melt and quench of 2 cells with the learned potential PET-MAD, 64 runs (170 atoms): 2,543 to 5,488 s each on 4 vCPUs (AMD EPYC, Intel Xeon).", "r²SCAN relaxation, 128 runs (170 atoms): 110 to 845 s each on 16 vCPUs (AMD EPYC, Intel Xeon).", "HSE06 single point, 4 runs (170 atoms): 463 to 545 s each on 16 vCPUs (AMD EPYC)."]}